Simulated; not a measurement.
{"material": "amorphous Lu₀.₈Si₀.₂O₁.₆ on GaAs", "family": "amorphous insulators on silicon, germanium and other cubic channels", "design": {"channel": "GaAs", "host": "Lu", "guest": "Si", "share": 0.2, "nitrogen": 0}, "what": "one periodic stack of amorphous Lu₀.₈Si₀.₂O₁.₆ and GaAs(001), with two interfaces", "formula": "Ga48Lu40As40O92Si10", "method": "A stack is periodic, with two abrupt interfaces on GaAs(001), and has no native oxide, interlayer, hydrogen or fixed charge. Both of the channel's faces end in Ga. The insulator has just enough extra anions to take the electrons of the faces' cut bonds. The insulator was melted and quenched between the faces by the learned potential PET-MAD, with every mass set to 25 u, under restraints that keep the channel whole, its back bonds free of anions, the anions apart and the film unpolarised. Then r²SCAN relaxed it for up to about eight steps at one k-point, with the channel's inner planes held, and lined up the two sides by the potentials at their atoms. The insulator's edges are medians over 6 cells of the glass alone, which PET-MAD quenched and r²SCAN relaxed. They are from PBE0 with 1/ε∞ of exact exchange, in one snapshot of PET-MAD's zero-point and 300 K vibrations. The channel's edges are HSE06's at r²SCAN's lattice, with the valence edge raised as spin–orbit coupling raises r²SCAN's. The code is our DFT code, but for the channel's lattice and spin–orbit shift and the glass's ε∞, which are VASP's.", "check_against_measurements": {"summary": "This method failed its check, against internal photoemission from one group on 12 channels and photoemission from seven groups on silicon. Between channels, a change in the insulator's conduction edge over the channel's valence edge was 0.68 eV off (root mean square), where 0.5 was allowed and predicting no change gives 0.70. A change of insulator was 0.69 eV off for electrons, against 0.64, and 0.87 for holes, against 0.92. Without silica, both were about twice as far off as predicting no change. Against internal photoemission, the conduction edges of insulators other than silica lay 0.5 eV too low on silicon, on average, and 0.5 eV too high on germanium. Barriers for holes were 0.7 eV too high on average, and Al₂O₃'s and HfO₂'s on silicon 0.9 to 2.3 eV too high. Nine of the alloy channels weren't compared, SiGe among them. The channel's gap, which the barrier for electrons subtracts, is unchecked, as are the density, the permittivity and the bonds.", "properties": {}}, "caveats": ["The potential feels no long-range field, and it sets where the ions near the interface end up, and so the interface's dipole. Melting eight pairs again in r²SCAN moved their mean barriers by up to 0.7 eV, and the standard errors leave that out.", "A stack has a gap if r²SCAN gives it over 0.3 eV at its one k-point. The others are averaged in, and the mean is unsound if they are the majority.", "By our own rule, a cell is partly crystallised if its cations' strongest Bragg peak is over half a perfect crystal's. Glassy ones have 0.15 to 0.4 of it, and some lie between.", "The hybrid's gaps of these glasses can miss those of real films by about 2 eV either way. Silica's is 9.9 eV against a measured 8.9 (Afanas'ev and Stesmans, 2000)."], "this_stack": {"electron_barrier_ev": 1.551, "hole_barrier_ev": 3.31, "r2scan_gap_at_one_k_point_ev": 1.632}, "mean_of_all_stacks": {"electron_barrier_ev": 2.01, "hole_barrier_ev": 2.85, "percent_with_a_gap": 100.0}, "partly_crystallised": false, "strongest_bragg_peak_of_the_cations": 0.239, "mean_atom_of_the_channel_faces": {"bonds_to_insulator_anions": 2.188, "bonds_to_insulator_cations": 0.0, "bonds_along_the_face": 0.0, "share_with_under_four_bonds": 0.0}, "largest_force_left_ev_angstrom": 0.105, "quench_ps": 14.1, "structure_from_learned_potential": {"lattice_angstrom": [[11.336, 0.0, 0.0], [0.0, 11.336, 0.0], [0.0, 0.0, 30.623]], "sites_fractional": [["Ga", 0.9816, 0.997, 0.4718], ["Ga", 0.2845, 0.273, 0.4596], ["Ga", 0.0318, 0.5161, 0.4625], ["Ga", 0.2274, 0.7515, 0.4603], ["Ga", 0.515, 0.0025, 0.46], ["Ga", 0.7158, 0.2332, 0.4576], ["Ga", 0.5047, 0.4851, 0.46], ["Ga", 0.7766, 0.7608, 0.4837], ["As", 0.1342, 0.3758, 0.4169], ["As", 0.3798, 0.1228, 0.4156], ["As", 0.1179, 0.8916, 0.4171], ["As", 0.3796, 0.6334, 0.4209], ["As", 0.6206, 0.3717, 0.41], ["As", 0.8739, 0.1259, 0.4207], ["As", 0.6404, 0.8651, 0.421], ["As", 0.8678, 0.6205, 0.4235], ["Ga", 0.0006, 0.25, 0.372], ["Ga", 0.2502, 0.0026, 0.3699], ["Ga", 0.9957, 0.7499, 0.3734], ["Ga", 0.2557, 0.5069, 0.3711], ["Ga", 0.4955, 0.2454, 0.3672], ["Ga", 0.7502, 0.996, 0.3722], ["Ga", 0.5059, 0.7551, 0.3726], ["Ga", 0.7532, 0.503, 0.3704], ["As", 0.125, 0.125, 0.3239], ["As", 0.375, 0.375, 0.3239], ["As", 0.125, 0.625, 0.3239], ["As", 0.375, 0.875, 0.3239], ["As", 0.625, 0.125, 0.3239], ["As", 0.875, 0.375, 0.3239], ["As", 0.625, 0.625, 0.3239], ["As", 0.875, 0.875, 0.3239], ["Ga", 0.0, 0.0, 0.2776], ["Ga", 0.25, 0.25, 0.2776], ["Ga", 0.0, 0.5, 0.2776], ["Ga", 0.25, 0.75, 0.2776], ["Ga", 0.5, 0.0, 0.2776], ["Ga", 0.75, 0.25, 0.2776], ["Ga", 0.5, 0.5, 0.2776], ["Ga", 0.75, 0.75, 0.2776], ["As", 0.125, 0.375, 0.2314], ["As", 0.375, 0.125, 0.2314], ["As", 0.125, 0.875, 0.2314], ["As", 0.375, 0.625, 0.2314], ["As", 0.625, 0.375, 0.2314], ["As", 0.875, 0.125, 0.2314], ["As", 0.625, 0.875, 0.2314], ["As", 0.875, 0.625, 0.2314], ["Ga", 0.0, 0.25, 0.1851], ["Ga", 0.25, 0.0, 0.1851], ["Ga", 0.0, 0.75, 0.1851], ["Ga", 0.25, 0.5, 0.1851], ["Ga", 0.5, 0.25, 0.1851], ["Ga", 0.75, 0.0, 0.1851], ["Ga", 0.5, 0.75, 0.1851], ["Ga", 0.75, 0.5, 0.1851], ["As", 0.125, 0.125, 0.1388], ["As", 0.375, 0.375, 0.1388], ["As", 0.125, 0.625, 0.1388], ["As", 0.375, 0.875, 0.1388], ["As", 0.625, 0.125, 0.1388], ["As", 0.875, 0.375, 0.1388], ["As", 0.625, 0.625, 0.1388], ["As", 0.875, 0.875, 0.1388], ["Ga", 0.9946, 0.0071, 0.0917], ["Ga", 0.254, 0.2493, 0.0919], ["Ga", 0.0009, 0.4974, 0.0943], ["Ga", 0.2499, 0.753, 0.0936], ["Ga", 0.498, 0.0045, 0.0894], ["Ga", 0.7541, 0.2465, 0.0934], ["Ga", 0.4988, 0.5, 0.0931], ["Ga", 0.7476, 0.7557, 0.0912], ["As", 0.1328, 0.3817, 0.048], ["As", 0.3752, 0.1306, 0.0389], ["As", 0.1294, 0.883, 0.0491], ["As", 0.3769, 0.632, 0.0474], ["As", 0.6236, 0.3693, 0.0496], ["As", 0.8637, 0.1239, 0.0435], ["As", 0.6277, 0.8904, 0.0391], ["As", 0.8778, 0.6251, 0.0497], ["Ga", 0.0193, 0.2407, 0.0076], ["Ga", 0.2242, 0.0216, 0.9977], ["Ga", 0.009, 0.747, 0.0073], ["Ga", 0.2312, 0.5322, 0.0039], ["Ga", 0.5111, 0.2522, 0.9942], ["Ga", 0.7089, 0.003, 0.9747], ["Ga", 0.5105, 0.7442, 0.0003], ["Ga", 0.733, 0.5184, 0.0088], ["O", 0.734, 0.6887, 0.7755], ["Lu", 0.8229, 0.6579, 0.6097], ["Lu", 0.1871, 0.1117, 0.5643], ["O", 0.0733, 0.0931, 0.6185], ["O", 0.908, 0.859, 0.4902], ["Lu", 0.8403, 0.7627, 0.9159], ["Lu", 0.0247, 0.2871, 0.8898], ["Lu", 0.3587, 0.7781, 0.7806], ["O", 0.717, 0.9061, 0.7217], ["O", 0.3888, 0.3881, 0.4842], ["O", 0.9542, 0.0658, 0.7427], ["O", 0.1642, 0.2014, 0.7748], ["O", 0.1522, 0.9689, 0.8231], ["Si", 0.7616, 0.2315, 0.6407], ["O", 0.4689, 0.3574, 0.9513], ["Lu", 0.3383, 0.3903, 0.8984], ["O", 0.5144, 0.2746, 0.5671], ["Lu", 0.5681, 0.3976, 0.617], ["Lu", 0.2303, 0.0774, 0.8749], ["O", 0.5018, 0.748, 0.7337], ["O", 0.2562, 0.4974, 0.9458], ["O", 0.2246, 0.5021, 0.8582], ["Lu", 0.6632, 0.1651, 0.5492], ["O", 0.898, 0.6666, 0.8474], ["Lu", 0.3472, 0.3509, 0.5512], ["Lu", 0.778, 0.092, 0.7347], ["O", 0.7321, 0.295, 0.747], ["O", 0.4177, 0.9221, 0.498], ["O", 0.9899, 0.9016, 0.6783], ["Lu", 0.57, 0.7997, 0.8845], ["O", 0.9285, 0.8995, 0.8784], ["O", 0.1086, 0.624, 0.5737], ["Lu", 0.6153, 0.8472, 0.7781], ["O", 0.3392, 0.5775, 0.7815], ["O", 0.9607, 0.2936, 0.8167], ["Lu", 0.7753, 0.0096, 0.8703], ["O", 0.5902, 0.9978, 0.8445], ["O", 0.8378, 0.1479, 0.6727], ["O", 0.8468, 0.6675, 0.5342], ["O", 0.3092, 0.2174, 0.6086], ["O", 0.519, 0.2072, 0.738], ["Lu", 0.8617, 0.77, 0.7168], ["Lu", 0.2518, 0.353, 0.6539], ["Lu", 0.3001, 0.8725, 0.6786], ["O", 0.126, 0.6497, 0.9858], ["O", 0.2222, 0.964, 0.9374], ["O", 0.7362, 0.8326, 0.8385], ["O", 0.1099, 0.6317, 0.7982], ["O", 0.8023, 0.292, 0.8887], ["O", 0.4351, 0.4231, 0.6617], ["O", 0.3018, 0.3192, 0.7266], ["Lu", 0.0899, 0.5764, 0.9197], ["O", 0.7519, 0.3024, 0.5109], ["O", 0.0012, 0.4577, 0.5201], ["O", 0.4404, 0.9554, 0.7828], ["O", 0.9951, 0.4666, 0.8749], ["O", 0.0367, 0.1039, 0.8787], ["O", 0.6449, 0.8033, 0.523], ["O", 0.9585, 0.8293, 0.597], ["Lu", 0.0664, 0.8066, 0.8352], ["O", 0.7454, 0.3713, 0.656], ["Lu", 0.5777, 0.8025, 0.6697], ["O", 0.113, 0.436, 0.758], ["O", 0.9857, 0.6852, 0.6647], ["Lu", 0.0638, 0.0887, 0.6876], ["O", 0.7205, 0.4412, 0.9532], ["O", 0.6786, 0.5401, 0.5876], ["O", 0.9233, 0.813, 0.7836], ["O", 0.4188, 0.5166, 0.5776], ["Lu", 0.9214, 0.0385, 0.5859], ["O", 0.5187, 0.7303, 0.8223], ["O", 0.9633, 0.3101, 0.9566], ["O", 0.7676, 0.9862, 0.5537], ["O", 0.9287, 0.8454, 0.9698], ["O", 0.1092, 0.6505, 0.4805], ["Si", 0.8242, 0.7421, 0.8122], ["Lu", 0.4068, 0.5622, 0.7069], ["Lu", 0.7603, 0.4908, 0.7114], ["Si", 0.4528, 0.0092, 0.8331], ["O", 0.6215, 0.1944, 0.6344], ["O", 0.1113, 0.7519, 0.9008], ["Lu", 0.3462, 0.1388, 0.7537], ["Si", 0.2388, 0.5942, 0.8199], ["O", 0.6129, 0.5426, 0.5005], ["Si", 0.6601, 0.8974, 0.5633], ["O", 0.4182, 0.6998, 0.6557], ["O", 0.2345, 0.7575, 0.729], ["O", 0.4845, 0.496, 0.8729], ["O", 0.2155, 0.8292, 0.518], ["Lu", 0.287, 0.6374, 0.6073], ["O", 0.8316, 0.0728, 0.9378], ["O", 0.3944, 0.7597, 0.5638], ["O", 0.624, 0.1482, 0.9696], ["O", 0.2404, 0.2266, 0.5148], ["O", 0.69, 0.8953, 0.9263], ["O", 0.7716, 0.4765, 0.8226], ["O", 0.1022, 0.2786, 0.6937], ["Lu", 0.2879, 0.8009, 0.9098], ["O", 0.5757, 0.4638, 0.7397], ["O", 0.3168, 0.9814, 0.5751], ["O", 0.5778, 0.3369, 0.8085], ["Lu", 0.4571, 0.0923, 0.6167], ["Si", 0.0513, 0.491, 0.5701], ["O", 0.1621, 0.4107, 0.5887], ["Lu", 0.7811, 0.2566, 0.9545], ["O", 0.0974, 0.1145, 0.9818], ["Lu", 0.0295, 0.7592, 0.5314], ["O", 0.2305, 0.5409, 0.6738], ["O", 0.9217, 0.4945, 0.5942], ["Lu", 0.549, 0.6449, 0.5519], ["O", 0.3782, 0.1292, 0.83], ["Lu", 0.553, 0.53, 0.9359], ["Lu", 0.1082, 0.6075, 0.721], ["O", 0.6135, 0.1195, 0.4838], ["Lu", 0.8155, 0.4991, 0.8935], ["O", 0.4667, 0.9527, 0.6634], ["Lu", 0.0144, 0.1073, 0.8044], ["O", 0.6206, 0.6273, 0.9913], ["O", 0.5588, 0.9966, 0.5713], ["O", 0.0296, 0.0407, 0.5289], ["O", 0.2138, 0.2552, 0.8928], ["O", 0.6737, 0.8055, 0.6053], ["Lu", 0.0071, 0.9914, 0.936], ["O", 0.7371, 0.6597, 0.6774], ["O", 0.3899, 0.9273, 0.8713], ["Si", 0.588, 0.3205, 0.7558], ["O", 0.8188, 0.2069, 0.5924], ["Si", 0.3424, 0.8769, 0.5389], ["Si", 0.1627, 0.3123, 0.7409], ["Lu", 0.7954, 0.4763, 0.5321], ["O", 0.2704, 0.7275, 0.8408], ["O", 0.1763, 0.8019, 0.6329], ["Lu", 0.9707, 0.4871, 0.8045], ["O", 0.4542, 0.7373, 0.9398], ["O", 0.9106, 0.606, 0.9388], ["O", 0.2454, 0.0381, 0.7057], ["O", 0.8053, 0.0979, 0.8096], ["Si", 0.0354, 0.8076, 0.642], ["Lu", 0.5825, 0.539, 0.8169], ["O", 0.9174, 0.5685, 0.7382], ["O", 0.6773, 0.6424, 0.8956], ["Lu", 0.7676, 0.2852, 0.8211]]}, "structure_after_r2scan": {"lattice_angstrom": [[11.336, 0.0, 0.0], [0.0, 11.336, 0.0], [0.0, 0.0, 30.623]], "sites_fractional": [["Ga", 0.9797, 0.9913, 0.4715], ["Ga", 0.2816, 0.268, 0.4589], ["Ga", 0.0322, 0.5128, 0.4618], ["Ga", 0.2254, 0.7474, 0.459], ["Ga", 0.5153, 0.9961, 0.4589], ["Ga", 0.716, 0.2279, 0.456], ["Ga", 0.5033, 0.4815, 0.4601], ["Ga", 0.7772, 0.7517, 0.4829], ["As", 0.1342, 0.3736, 0.416], ["As", 0.3794, 0.1192, 0.4154], ["As", 0.1172, 0.8894, 0.4166], ["As", 0.3796, 0.6311, 0.4208], ["As", 0.62, 0.3693, 0.4099], ["As", 0.875, 0.1229, 0.4199], ["As", 0.6417, 0.862, 0.4196], ["As", 0.8677, 0.616, 0.4233], ["Ga", 0.0002, 0.2491, 0.3717], ["Ga", 0.2491, 0.0009, 0.3697], ["Ga", 0.9944, 0.7483, 0.3736], ["Ga", 0.2558, 0.5058, 0.3711], ["Ga", 0.4943, 0.2439, 0.3674], ["Ga", 0.7497, 0.9954, 0.3717], ["Ga", 0.5052, 0.7542, 0.3723], ["Ga", 0.7517, 0.5013, 0.3704], ["As", 0.125, 0.125, 0.3239], ["As", 0.375, 0.375, 0.3239], ["As", 0.125, 0.625, 0.3239], ["As", 0.375, 0.875, 0.3239], ["As", 0.625, 0.125, 0.3239], ["As", 0.875, 0.375, 0.3239], ["As", 0.625, 0.625, 0.3239], ["As", 0.875, 0.875, 0.3239], ["Ga", 0.0, 0.0, 0.2776], ["Ga", 0.25, 0.25, 0.2776], ["Ga", 0.0, 0.5, 0.2776], ["Ga", 0.25, 0.75, 0.2776], ["Ga", 0.5, 0.0, 0.2776], ["Ga", 0.75, 0.25, 0.2776], ["Ga", 0.5, 0.5, 0.2776], ["Ga", 0.75, 0.75, 0.2776], ["As", 0.125, 0.375, 0.2314], ["As", 0.375, 0.125, 0.2314], ["As", 0.125, 0.875, 0.2314], ["As", 0.375, 0.625, 0.2314], ["As", 0.625, 0.375, 0.2314], ["As", 0.875, 0.125, 0.2314], ["As", 0.625, 0.875, 0.2314], ["As", 0.875, 0.625, 0.2314], ["Ga", 0.0, 0.25, 0.1851], ["Ga", 0.25, 0.0, 0.1851], ["Ga", 0.0, 0.75, 0.1851], ["Ga", 0.25, 0.5, 0.1851], ["Ga", 0.5, 0.25, 0.1851], ["Ga", 0.75, 0.0, 0.1851], ["Ga", 0.5, 0.75, 0.1851], ["Ga", 0.75, 0.5, 0.1851], ["As", 0.125, 0.125, 0.1388], ["As", 0.375, 0.375, 0.1388], ["As", 0.125, 0.625, 0.1388], ["As", 0.375, 0.875, 0.1388], ["As", 0.625, 0.125, 0.1388], ["As", 0.875, 0.375, 0.1388], ["As", 0.625, 0.625, 0.1388], ["As", 0.875, 0.875, 0.1388], ["Ga", 0.9931, 0.0079, 0.0924], ["Ga", 0.2523, 0.2484, 0.0917], ["Ga", 0.0022, 0.4947, 0.0943], ["Ga", 0.2542, 0.7492, 0.0932], ["Ga", 0.4961, 0.0032, 0.0892], ["Ga", 0.7513, 0.2493, 0.0921], ["Ga", 0.5058, 0.4933, 0.0919], ["Ga", 0.7469, 0.7535, 0.092], ["As", 0.1289, 0.3759, 0.0461], ["As", 0.368, 0.1248, 0.0391], ["As", 0.1286, 0.8809, 0.0506], ["As", 0.3811, 0.623, 0.0454], ["As", 0.633, 0.3754, 0.0438], ["As", 0.8592, 0.1176, 0.0441], ["As", 0.6231, 0.8832, 0.0392], ["As", 0.8725, 0.6191, 0.0516], ["Ga", 0.0116, 0.2323, 0.0067], ["Ga", 0.2141, 0.0137, 0.9965], ["Ga", 0.0057, 0.7434, 0.013], ["Ga", 0.2309, 0.5259, 0.0026], ["Ga", 0.5036, 0.2487, 0.9963], ["Ga", 0.6872, 0.9919, 0.9734], ["Ga", 0.5178, 0.7314, 0.998], ["Ga", 0.7564, 0.5283, 0.9936], ["O", 0.7168, 0.6701, 0.7755], ["Lu", 0.8263, 0.6447, 0.6096], ["Lu", 0.1862, 0.0993, 0.5634], ["O", 0.0782, 0.0736, 0.6199], ["O", 0.9075, 0.8513, 0.4871], ["Lu", 0.8151, 0.7441, 0.9212], ["Lu", 0.0115, 0.2679, 0.8894], ["Lu", 0.3371, 0.7628, 0.7846], ["O", 0.708, 0.8855, 0.7205], ["O", 0.3849, 0.3846, 0.4828], ["O", 0.9466, 0.051, 0.7408], ["O", 0.152, 0.1774, 0.7719], ["O", 0.1361, 0.9397, 0.8246], ["Si", 0.7569, 0.218, 0.6395], ["O", 0.4453, 0.3488, 0.954], ["Lu", 0.3189, 0.3691, 0.8988], ["O", 0.5168, 0.2697, 0.5638], ["Lu", 0.5658, 0.3864, 0.6161], ["Lu", 0.2117, 0.0513, 0.8771], ["O", 0.4767, 0.748, 0.7314], ["O", 0.2416, 0.4967, 0.9421], ["O", 0.2122, 0.4512, 0.8485], ["Lu", 0.6633, 0.1575, 0.5477], ["O", 0.8758, 0.6481, 0.8496], ["Lu", 0.3482, 0.3421, 0.55], ["Lu", 0.7706, 0.0728, 0.7325], ["O", 0.7223, 0.2746, 0.7454], ["O", 0.418, 0.9101, 0.4954], ["O", 0.9901, 0.8834, 0.6807], ["Lu", 0.5501, 0.7826, 0.8826], ["O", 0.9097, 0.8748, 0.8819], ["O", 0.1084, 0.6189, 0.5714], ["Lu", 0.5974, 0.8325, 0.7764], ["O", 0.3264, 0.5599, 0.779], ["O", 0.9522, 0.2725, 0.8168], ["Lu", 0.7623, 0.99, 0.87], ["O", 0.5724, 0.9811, 0.8474], ["O", 0.8263, 0.122, 0.6688], ["O", 0.8477, 0.6605, 0.5338], ["O", 0.309, 0.2055, 0.6066], ["O", 0.5092, 0.1891, 0.7376], ["Lu", 0.8571, 0.7523, 0.718], ["Lu", 0.2495, 0.3359, 0.6533], ["Lu", 0.3086, 0.8458, 0.6818], ["O", 0.1182, 0.6424, 0.9887], ["O", 0.2038, 0.9397, 0.9376], ["O", 0.7175, 0.8181, 0.8374], ["O", 0.0999, 0.611, 0.7987], ["O", 0.7905, 0.2716, 0.8873], ["O", 0.43, 0.4063, 0.6605], ["O", 0.2939, 0.3018, 0.7268], ["Lu", 0.0584, 0.5535, 0.9285], ["O", 0.7537, 0.2949, 0.5093], ["O", 0.0035, 0.4502, 0.5187], ["O", 0.4251, 0.9404, 0.7844], ["O", 0.9805, 0.4523, 0.8766], ["O", 0.0167, 0.0822, 0.8783], ["O", 0.6446, 0.7956, 0.5203], ["O", 0.9597, 0.818, 0.5987], ["Lu", 0.046, 0.7791, 0.8383], ["O", 0.7422, 0.3556, 0.6569], ["Lu", 0.5786, 0.7844, 0.6687], ["O", 0.0979, 0.4137, 0.7553], ["O", 0.9834, 0.669, 0.6647], ["Lu", 0.0718, 0.0641, 0.6891], ["O", 0.6963, 0.422, 0.9474], ["O", 0.6817, 0.527, 0.5874], ["O", 0.9081, 0.7925, 0.7857], ["O", 0.4217, 0.5068, 0.5768], ["Lu", 0.9194, 0.0315, 0.589], ["O", 0.5019, 0.7124, 0.8195], ["O", 0.9506, 0.3028, 0.9562], ["O", 0.77, 0.973, 0.5553], ["O", 0.9186, 0.8236, 0.971], ["O", 0.1065, 0.6484, 0.4792], ["Si", 0.8046, 0.7231, 0.8132], ["Lu", 0.3992, 0.5449, 0.7071], ["Lu", 0.7527, 0.476, 0.7131], ["Si", 0.4354, 0.9897, 0.8355], ["O", 0.6174, 0.1828, 0.6309], ["O", 0.0896, 0.7177, 0.9022], ["Lu", 0.339, 0.1211, 0.7556], ["Si", 0.2288, 0.5639, 0.8191], ["O", 0.6137, 0.5366, 0.5003], ["Si", 0.6594, 0.8862, 0.5617], ["O", 0.419, 0.6789, 0.6543], ["O", 0.222, 0.7377, 0.7298], ["O", 0.466, 0.4724, 0.8732], ["O", 0.2139, 0.8257, 0.5162], ["Lu", 0.2856, 0.6207, 0.6062], ["O", 0.8134, 0.0562, 0.9381], ["O", 0.3915, 0.7476, 0.5616], ["O", 0.6075, 0.1386, 0.9685], ["O", 0.2381, 0.2179, 0.5138], ["O", 0.6707, 0.8777, 0.9259], ["O", 0.7657, 0.4538, 0.8185], ["O", 0.099, 0.2571, 0.6912], ["Lu", 0.2676, 0.7677, 0.9131], ["O", 0.5662, 0.4458, 0.7385], ["O", 0.3189, 0.9716, 0.5726], ["O", 0.569, 0.3189, 0.8076], ["Lu", 0.4544, 0.0743, 0.6153], ["Si", 0.0539, 0.485, 0.5684], ["O", 0.1675, 0.4081, 0.5872], ["Lu", 0.7669, 0.2439, 0.9545], ["O", 0.087, 0.105, 0.9796], ["Lu", 0.0285, 0.7595, 0.5312], ["O", 0.2265, 0.5242, 0.6732], ["O", 0.9253, 0.4852, 0.5931], ["Lu", 0.5521, 0.637, 0.553], ["O", 0.3595, 0.1093, 0.833], ["Lu", 0.5318, 0.5168, 0.9355], ["Lu", 0.1021, 0.5881, 0.7204], ["O", 0.6163, 0.112, 0.4819], ["Lu", 0.795, 0.4775, 0.8891], ["O", 0.4691, 0.934, 0.66], ["Lu", 0.0031, 0.0857, 0.8039], ["O", 0.6426, 0.6406, 0.9775], ["O", 0.5581, 0.986, 0.5683], ["O", 0.0253, 0.028, 0.53], ["O", 0.1971, 0.2295, 0.8959], ["O", 0.6666, 0.7889, 0.6026], ["Lu", 0.9882, 0.9747, 0.9385], ["O", 0.7328, 0.6447, 0.677], ["O", 0.3712, 0.8989, 0.8707], ["Si", 0.5786, 0.3032, 0.7549], ["O", 0.8179, 0.2015, 0.5912], ["Si", 0.3432, 0.8663, 0.5368], ["Si", 0.1539, 0.2919, 0.7392], ["Lu", 0.7962, 0.4673, 0.5314], ["O", 0.2619, 0.6894, 0.8454], ["O", 0.1784, 0.7869, 0.6352], ["Lu", 0.9647, 0.4656, 0.8048], ["O", 0.4418, 0.7161, 0.9392], ["O", 0.872, 0.576, 0.9459], ["O", 0.2512, 0.0152, 0.7066], ["O", 0.7943, 0.0754, 0.808], ["Si", 0.037, 0.7923, 0.6435], ["Lu", 0.5707, 0.5237, 0.8199], ["O", 0.9093, 0.5564, 0.7387], ["O", 0.652, 0.6152, 0.8861], ["Lu", 0.7575, 0.2627, 0.8197]]}, "definitions": "The barrier for holes is the channel's valence edge less the insulator's, and that for electrons is the insulator's conduction edge less the channel's. By our own rule, the glass's valence edge passes over one filled level for every 20 anions, which in oxides usually puts it 0.2 to 0.7 eV under the highest, and with nitrogen can put it further. Its conduction edge passes over up to as many empty levels that are spread over fewer than ten atoms.", "run_times": ["r²SCAN and HSE06 on the channel's crystal in our DFT code (8 atoms): 46 s on 16 vCPUs (Intel Xeon).", "melt, quench and vibrations of the glass with PET-MAD, 6 runs (104 atoms): 1,004 to 2,505 s each on 4 vCPUs (AMD EPYC, Intel Xeon).", "r²SCAN relaxation of the glass in our DFT code, 6 runs (104 atoms): 158 to 762 s each on 16 vCPUs (AMD EPYC, Intel Xeon).", "levels of the glass in our DFT code, once with HSE06 and twice with dielectric-dependent PBE0, 6 runs (104 atoms): 435 to 1,070 s each on 16 vCPUs (AMD EPYC, Intel Xeon).", "melt and quench of the insulator on the channel with PET-MAD, 10 runs (230 atoms): 577 to 2,145 s each on 16 vCPUs (AMD EPYC, Intel Xeon).", "r²SCAN relaxation of the stack in our DFT code, 10 runs (230 atoms): 329 to 894 s each on 16 vCPUs (AMD EPYC, Intel Xeon)."]}